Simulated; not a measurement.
{"formula": "MnO", "space_group": "R-3m", "property": "the elastic constants, and the bulk, shear and Young's moduli", "method": {"name": "small strains, starting from the crystal as relaxed in AM05", "program": "VASP 6.6.1", "run_in": "AM05", "as_run": ["VASP strained the relaxed crystal, in AM05."], "by_quantity": ["elastic constant C₁₁, elastic constant C₁₂, elastic constant C₁₃, elastic constant C₃₃, elastic constant C₄₄, elastic constant C₆₆: AM05; in the listed cell's axes, as a mean over any domains of the calculated R-3m structure"], "in_general": "The cell is strained slightly along each independent direction, its atoms are relaxed, and the elastic constants are read from the stresses, in the ground state's own method and magnetic order. The moduli are Hill's means for a dense polycrystal at 0 K. They say how a perfect crystal gives at first, and nothing of when it yields or breaks. Our DFT code, VASP or ABINIT gives the forces and stresses, and our own scripts fit the constants to them. Outside our DFT code they also relax the atoms, and they correct VASP's stress for its cutoff."}, "notes": ["VASP strained the relaxed crystal, in AM05."], "values": {"bulk_modulus_in_GPa": 157, "shear_modulus_in_GPa": 48, "Young's_modulus_in_GPa": 130}, "structure": {"cell": {"a": 3.145, "c": 7.303}, "sites": [["Mn", "3a", 0, 0, 0], ["O", "3b", 0, 0, 0.5]], "relaxed_in": "AM05", "starting_structure": "a measured one from the Crystallography Open Database"}, "notes_on_the_results": {"notes": ["Elastic constants in GPa (atoms relaxed under strains of about 1%, x along a and y in the plane of a and b): C₁₁ = 258, C₁₂ = 141, C₁₃ = 112, C₃₃ = 195, C₄₄ = 36.9, C₁₄ = 8.5.", "A polycrystal, by Hill's mean: bulk modulus 157 GPa, shear modulus 47.5 GPa, Young's modulus 130 GPa, Poisson's ratio 0.36."]}, "run_times": {"this_calculation": ["The learned potential PET-OMat, finite-difference Hessian to precondition DFT's relaxation, 5 runs (4 atoms): 2 s each on 4 vCPUs (AMD EPYC), summing to 10 s.", "VASP, AM05 relaxation in a fixed cell for the elastic constants, 5 runs (4 atoms, 1,323 k-points, spin-polarised, 1 step): 42 to 94 s each on 16 vCPUs, summing to 6.2 min.", "Together these used 1.7 vCPU-hours."]}}